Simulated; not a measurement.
{"formula": "ReI3", "space_group": "P2_1/m", "property": "doping limits", "method": {"name": "r²SCAN+rVV10 supercells of the charged native defects, at one k-point, corrected for their size, and set against HSE06's band edges", "program": "VASP 6.6.1, with our DFT code for the band edges and the permittivity, and pydefect 0.10.1 for the correction", "known_error": "Where two crystals' limits differed by 0.75 eV or more, the one with the lower value had reached the higher measured carrier density in 26 of 26 p-type pairs, mostly against three oxides, and 36 of 47 n-type ones, and in wide gaps the limits can be too hopeful by 0.7 eV or more."}, "notes": ["A limit is the Fermi level at which the first of these native defects costs nothing, and says nothing of whether a dopant dissolves or is shallow. The growth may be as rich in I as the element is at 0 K, and isn't limited by the hot gas."], "caution": "The crystal's structure or ground state is in some doubt; see the notes after the results.", "values": {"host_band_gap_eV": 1.33, "p_type_limit_above_valence_band_eV": -0.02, "n_type_limit_below_conduction_band_eV": null, "growth_for_these_limits": "the best for each doping"}, "structure": {"cell": {"a": 8.826, "b": 11.366, "c": 9.31, "beta": 109.68}, "sites": [["Re", "2e", 0.1743, 0.25, 0.364], ["Re", "4f", 0.1697, 0.1411, 0.1385], ["I", "2e", 0.1546, 0.25, 0.8694], ["I", "2e", 0.4613, 0.25, 0.5634], ["I", "2e", 0.8909, 0.25, 0.3932], ["I", "4f", 0.1535, 0.5907, 0.9832], ["I", "4f", 0.1719, 0.0082, 0.3868], ["I", "4f", 0.4758, 0.0899, 0.1947]], "relaxed_in": "r²SCAN+rVV10", "starting_structure": "a calculated one from the Materials Project"}, "ground_state": {"method": "r²SCAN+rVV10", "program": "our DFT code", "energy_above_hull_meV_per_atom": 0, "magnetic_order": "none"}, "notes_on_the_results": {"notes": ["The limits are from vacancies of Re and I; interstitial Re and I; the antisites Re on I and I on Re. Of the sites of I, only three were calculated. Net charges are in brackets, with any spin. The elements' usual charges are no guide here, so each is taken with its electrons paired at growing charges of both signs, up to one that is too great for it, and beyond 4 only as far as its ions' full charges lead. Unpaired electrons are tried where one of those states has a level for them. A listed state needn't be the defect's stable one anywhere in the gap, and at a high charge may include carriers that the host traps beside it. A defect that rebuilds its bonds in a way that wasn't calculated may cost less, which would make a limit too hopeful. The supercell has 48 atoms, and its images lie 10.5 Å apart. There, at one mean-value k-point, away from Γ, VASP relaxed 145 defect structures with PBEsol, and then, with r²SCAN+rVV10, each defect's best at each charge that it held. A relaxation stops, often at its first step in the second functional, once it is predicted to gain under 4 meV more in the first or 8 meV in the second, and that gain is counted. One that runs out of steps may have up to 50 meV left. The size correction (after Kumagai and Oba) uses a static permittivity of 6.1 to 7.9 by axis.", "Aligned by the mean electrostatic potential, HSE06's valence-band top lies 0.36 eV below r²SCAN+rVV10's, and its conduction-band bottom 0.03 eV above r²SCAN+rVV10's, whose gap is 0.94 eV with the supercell's settings. These values leave out spin–orbit coupling, which narrows the ground state's gap by 0.05 eV. The chemical potentials are bounded by the crystal's competing phases, calculated in our DFT code with r²SCAN+rVV10 at 0 K. Any lower form of its own formula is ignored.", "p-type limit: −0.02 eV, counted from the valence-band top into the gap, and so inside the band. Only with the Fermi level there would interstitial I (+) cost nothing. By HSE06's edges that is too near the edge to tell whether p-type doping is hindered. This is in the growth that favours p-type doping most, with chemical potentials, counted from the elements at 0 K, of 0.00 eV for Re and −0.10 eV for I, in equilibrium with elemental Re.", "In that growth, with the Fermi level at the valence-band top, the formation energies, in the order in which the donors would pin it, are 0.02 eV for interstitial I (+), 0.53 eV for interstitial I (2+, spin 1/2), 1.63 eV for interstitial I (3+), 2.21 eV for interstitial Re (3+, spin 1), 1.66 eV for the Re vacancy (2+, spin 1/2), 0.88 eV for the I vacancy (+), 4.70 eV for interstitial Re (5+), 3.09 eV for Re on I (3+, spin 1/2), 4.25 eV for Re on I (4+), 2.30 eV for interstitial Re (2+, spin 3/2), 2.66 eV for I on Re (2+, spin 1), 3.45 eV for Re on I (2+), 1.75 eV for the Re vacancy (+), 2.87 eV for I on Re (+, spin 1/2), 3.17 eV for interstitial Re (+, spin 1) and 3.47 eV for Re on I (+, spin 3/2). Where a defect costs more at a greater charge, by these energies it never takes that charge with the Fermi level in the gap. For a lower form of Re on I (2+) and I on Re (4+) there is only a rough estimate from PBEsol, by which each would pin the Fermi level later. Interstitial I (+) has 2 I at 2.90 to 2.97 Å and 1 Re at 3.14 Å, and one I atom has moved 0.9 Å away from it.", "n-type limit: not settled, since the whole cell rearranged around one form of interstitial I (−), which might pin first. The structures that did settle put it at −0.99 eV or more, counted from the conduction-band bottom into the gap. Only with the Fermi level at that value would the Re vacancy (2−, spin 1/2) cost nothing. This is in the same growth.", "In that growth, with the Fermi level at the conduction-band bottom, the formation energies, in the order in which the acceptors would pin it, are 1.99 eV for the Re vacancy (2−, spin 1/2), 3.14 eV for the Re vacancy (3−), 2.77 eV for I on Re (2−), 1.56 eV for interstitial I (−), 1.64 eV for the I vacancy (−), 1.90 eV for the Re vacancy (−) and 2.51 eV for I on Re (−, spin 1/2). Where a defect costs more at a greater charge, by these energies it never takes that charge with the Fermi level in the gap. Around the Re vacancy (2−, spin 1/2), one I atom nearby moves 1.8 Å towards the site, and then has 1 Re at 2.54 Å, while one other I atom moves 0.9 Å away from the site.", "The Re vacancy (3+), the I vacancy (3+), the I vacancy (2+), interstitial Re (7+), interstitial Re (4+), Re on I (6+), Re on I (5+) and I on Re (3+) are left out, since each doesn't hold that charge here, and takes electrons from the valence band or from distant atoms. The Re vacancy (5−), the Re vacancy (4−), the I vacancy (3−), the I vacancy (2−), interstitial Re (−), interstitial Re (3−), interstitial Re (2−), interstitial I (3−), interstitial I (2−), Re on I (2−), Re on I (−), I on Re (4−) and I on Re (3−) are left out, since each doesn't hold that charge here, and gives electrons to the conduction band or to distant atoms. Whether a defect holds a charge was tested only in PBEsol or r²SCAN, so a state that is left out might be held with the Fermi level between r²SCAN's band edge and HSE06's. The p-type limit lies beyond r²SCAN's own band edge, so such a state could pin the Fermi level sooner. A hole or an electron in a wide orbital that is made of a band's own states is taken to move with that band's edge from r²SCAN to HSE06. The formation energies above include that change, which is 0.72 eV for interstitial Re (5+), 0.72 eV for interstitial I (3+), 0.72 eV for Re on I (4+) and 0.06 eV for the Re vacancy (3−).", "The remaining notes are on the crystal's structure and ground state.", "At its size, the gap in r²SCAN+rVV10 is typically 20 to 40% too narrow, by our tests, and can be under half the real one."]}, "run_times": {"this_property": ["Our DFT code, r²SCAN single point (24 atoms, 12 k-points): 35 s on 4 vCPUs (AMD EPYC).", "Our DFT code, r²SCAN single point (24 atoms, 48 k-points): 25 s on 16 vCPUs (AMD EPYC).", "Our DFT code, r²SCAN single point with band energies, 3 runs (24 atoms): from 20 s (24 k-points, bands at 4 k-points) to 80 s (36 k-points, bands at 71 k-points) on 16 vCPUs (AMD EPYC), summing to 2.1 min.", "Our DFT code, HSE06 single point with band energies (24 atoms, 8 k-points, bands at 3 k-points): 5.8 min on 32 vCPUs (AMD EPYC).", "Our DFT code, HSE06 single point (24 atoms, 8 k-points): 5.7 min on 32 vCPUs (AMD EPYC).", "Our DFT code, r²SCAN DFPT Γ-point phonons, permittivity and Born charges with their ground state (24 atoms, 36 k-points, further k-points of its own for the field's response): 5.8 min on 16 vCPUs (AMD EPYC).", "pydefect, finite-size charge corrections, 179 runs: 2 to 4 s each on 4 vCPUs, summing to 7.2 min.", "Its runs, timed or not, include those on the perfect crystal, and any on an element, but not those behind its hull of competing phases."]}}